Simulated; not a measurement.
{"formula": "ScHf3Te8", "space_group": "R-3m", "property": "Bader charges", "method": {"name": "r²SCAN+rVV10, with Bader's analysis of the density", "program": "our DFT code", "known_error": "In our tests on over 100 crystals, our DFT code's and VASP's mean charges of an element differed by 0.01 e in the median, and by about 0.3 e at most, in perchlorates, where our DFT code's match a calculation with all the electrons."}, "notes": ["A Bader charge is not an oxidation state: in a salt it's usually smaller, and in an alloy it also counts how the atoms share the space.", "Our own script averages the atoms' charges, and gives any maximum of the density on a bond between two like atoms of a non-metal or metalloid to those atoms.", "Electrons between the atoms, as in an electride, count as an atom's unless the density has a maximum there.", "The values leave out spin–orbit coupling."], "values": {"mean_charges_e": {"Sc": 1.65, "Hf": 1.81, "Te": -0.88}, "mean_basin_volumes_Å3": {"Sc": 11.5, "Hf": 14.8, "Te": 40.2}}, "structure": {"cell": {"a": 7.94, "c": 20.739}, "sites": [["Sc", "3a", 0, 0, 0], ["Hf", "9e", 0.5, 0, 0], ["Te", "6c", 0, 0, 0.2486], ["Te", "18h", 0.1651, 0.8349, 0.5824]], "relaxed_in": "r²SCAN+rVV10", "starting_structure": "a calculated one from the Alexandria database"}, "ground_state": {"method": "r²SCAN+rVV10", "program": "our DFT code", "energy_above_hull_meV_per_atom": 23, "magnetic_order": "none"}, "notes_on_the_results": {"notes": ["The remaining notes are on the crystal's structure and ground state.", "The crystal's relaxation began in space group C2/m with 12 atoms in the primitive cell, and ended within 0.03 Å of the higher symmetry of space group R-3m."]}, "run_times": {"this_property": ["Our DFT code, r²SCAN+rVV10 single point with Bader charges (12 atoms, 240 k-points): 26 s on 16 vCPUs (AMD EPYC)."]}}